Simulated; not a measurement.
{"formula": "V3Mo2Pd", "space_group": "P4/mmm", "property": "magnetic ground state among collinear orders", "method": {"name": "r²SCAN", "program": "dft", "known_error": "On metals of V to Ni other than oxides and halides in our tests, it told rightly whether a magnet has a net moment or is an antiferromagnet in 82 of 96, made strong magnets' net moments 14% too large on average, and gave moments to 13 of 22 that have no magnetic order. Its competing phases and elements may have used any of our builds. Put on one zero, their energies agreed within 0.13 meV per atom in nine of ten, but about one magnetic run in fifty ended in another state."}, "notes": ["The moments are spins alone, and a site's is that within a sphere whose radius is about 0.4 of its atom's shortest bond.", "A label such as V2 counts that element's sites, in the structure's order.", "Plain r²SCAN's moments in the antiferromagnetic metals that we tested were about right where the measured ones are large, but 1 to 2 μB too high where those are about 2 μB or less. Plain r²SCAN also gives moments, small or large, to many metals that have no magnetic order."], "caution": "Some of these results are doubtful; see the notes after them.", "structure": {"cell": {"a": 3.078, "c": 9.129}, "sites": [["V", "1a", 0, 0, 0], ["V", "2g", 0, 0, 0.3229], ["Mo", "2h", 0.5, 0.5, 0.1683], ["Pd", "1d", 0.5, 0.5, 0.5]], "relaxed_in": "r²SCAN", "starting_structure": "a calculated one from the Alexandria database"}, "values": {"magnetic_order": "antiferromagnetic", "kind_of_order_is_decided_in_this_method": true, "net_moment_μB_per_formula_unit": 0.0, "site_moments_μB": {"V2": [0.91, -0.91], "Mo": [0.24, -0.24], "Pd": [0.11, -0.11]}, "list_of_orders": [{"order": "the ground state's order (spins opposed in none of the V2–V2 pairs at 3.08 Å, none at 3.22 Å and all at 5.88 Å)", "energy_meV_per_magnetic_atom": -16.4}, {"order": "parallel spins (0.7 μB on V)", "energy_meV_per_magnetic_atom": 0}, {"order": "spins opposed in all of the V2–V2 pairs at 3.08 Å, none at 3.22 Å and all at 5.88 Å", "energy_meV_per_magnetic_atom": 1.6}, {"order": "spins opposed in none of the V2–V2 pairs at 3.08 Å, all at 3.22 Å and all at 5.88 Å (0.7 μB on V)", "energy_meV_per_magnetic_atom": 8.7}]}, "ground_state": {"method": "r²SCAN", "program": "dft", "energy_above_hull_meV_per_atom": 50}, "notes_on_the_results": {"notes": ["By their coarse meshes of k-points, the list's energies can be several meV off.", "Spins are parallel out to 5.42 Å, and opposed in all of the V2–V2 pairs at 5.90 Å and in none at 6.16 Å. The spins form (001) layers 3.2 to 5.9 Å apart, two up and two down.", "This is the lowest state found from 14 collinear starts. The list's distances and energies, per magnetic atom, are from rougher runs with fewer k-points, on the structure relaxed from parallel spins. With the two compared states relaxed and with the full k-points, this state lies 17.8 meV per magnetic atom below parallel spins. The list leaves out further states, from +13.2 up. The atoms that count as magnetic here are 2/3 of the V."]}}